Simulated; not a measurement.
{"formula": "CuRhS2", "space_group": "R-3m", "property": "orbital make-up of the electronic states", "method": {"name": "r²SCAN, with Löwdin's projections of the states", "program": "our DFT code", "known_error": "In our tests on 61 crystals, our DFT code and VASP agreed within 0.05 eV on a centre and 1 point on a share nine times in ten, but another choice of orbitals often changes a share by 10 to 60% of itself, and typically moves a centre by 0.1 eV, or by 0.3 for an early metal's d and 0.7 for a metal's p."}, "notes": ["Our DFT code projects the states on free atoms' orbitals, made orthogonal by Löwdin's method, and our own script averages over energy, so counts and shares are approximate.", "A shell's centre is the mean energy of the middle 80% of its filled states, over all its element's atoms, and its marks are the means around their 10% and 90% points. Its count includes its share of the bonds, so a formally empty shell has one too.", "Energies are from the valence-band top, and states are counted down to −12 eV, or −17 for S 3p. A shell may have gaps between its marks, so its centre is a mean and needn't be a level. Weight in a distant band can pull a mark far out, and the centre too.", "The shares of the highest filled and the lowest empty state are means over any states that are degenerate with them. Those within 0.3 eV can differ, since a flatter band nearby can outweigh that state.", "The rest of the states lies in shells that aren't named, such as most elements' outer s, or in no orbital, as between the atoms. Most metals' empty p shells aren't projected on, so their neighbours' counts and shares take in part of that weight.", "The remaining notes are on the crystal's structure and ground state.", "r²SCAN puts Cu's and Ag's filled d levels too high, so such a compound's gap is typically 0.6 to 1.1 eV too narrow, and can close."], "structure": {"cell": {"a": 3.55, "c": 19.954}, "sites": [["Cu", "3a", 0, 0, 0], ["Rh", "3b", 0, 0, 0.5], ["S", "6c", 0, 0, 0.1068]], "relaxed_in": "r²SCAN", "starting_structure": "a calculated one from the Alexandria database"}, "values": {"filled_shells": {"Cu 3d": {"electrons_per_atom": 9.7, "centre_eV": -1.89, "lower_mark_eV": -3.2, "upper_mark_eV": -1.2}, "Rh 4d": {"electrons_per_atom": 7.8, "centre_eV": -2.53, "lower_mark_eV": -5.4, "upper_mark_eV": -0.7}, "S 3p": {"electrons_per_atom": 4.5, "centre_eV": -3.84, "lower_mark_eV": -6.0, "upper_mark_eV": -0.8}}, "shares_within_0.3_eV_of_the_valence_band_top_percent": {"S 3p": 55, "Rh 4d": 29, "Cu 3d": 13, "the rest": 2}, "shares_within_0.3_eV_of_the_conduction_band_bottom_percent": {"Rh 4d": 45, "S 3p": 20, "Cu 3d": 4, "the rest": 31}, "shares_of_the_highest_filled_state_percent": {"S 3p": 64, "Cu 3d": 18, "Rh 4d": 17, "the rest": 2}, "shares_of_the_lowest_empty_state_percent": {"Rh 4d": 47, "S 3p": 14, "Cu 3d": 5, "the rest": 34}}, "ground_state": {"method": "r²SCAN", "program": "our DFT code", "energy_above_hull_meV_per_atom": 47, "magnetic_order": "none"}, "run_times": {"this_property": ["Our DFT code, r²SCAN single point with density of states (4 atoms, 8×8×8 k-mesh, 18×18×18 k-mesh for the density of states): 19 s on 4 vCPUs (AMD EPYC)."]}}